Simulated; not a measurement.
{"step": "AlCl3* → AlCl2* + Cl*", "covered_by": "Al*, 24 in the cell, or 17.5 a nm²", "face": "γ-TiAl(110)", "about": "Part of a network of reactions for the thermal atomic layer deposition of TiAl on itself. The slab was cut from the crystal at rev-vdW-DF2's lattice (a = 2.808, c = 4.064 Å), and is 8.4 Å thick, with its lowest 57% of atoms held and Al outermost. Its indices are those of the usual four-atom cell, whose a is √2 times that one. In rev-vdW-DF2 it had the lowest surface energy, by only 1 to 3%, of 8 endings of 5 low-index faces that aren't polar, each in its smallest cell, at chemical potentials midway between those of the film's equilibria with its two neighbouring solids. In rev-vdW-DF2's tests of this slab with Cl, CO and an adatom, a finer k-mesh than the energies' moved an energy of adsorption by up to 0.02 eV (1.3%), a wider cell (where the site was the same) by 0.02 eV (1.4%), and more held layers by 0.09 eV (6.0%), where the percentages are of those energies' mean size. The film is taken to be this form of the crystal, though it may grow in another, or be amorphous. The clean slab has no moment in rev-vdW-DF2, but r²SCAN+rVV10 has a magnetic state that is 5 meV an atom lower, which isn't used.", "method": "Plane-wave PAW DFT in our DFT code. rev-vdW-DF2 made the structures and vibrations, from starts that learned potentials proposed, and r²SCAN+rVV10, optB88-vdW and RPBE are single points on those structures. optB88-vdW is close kin to rev-vdW-DF2, so their agreement shows little. RPBE has no dispersion, so it binds large fragments too weakly, to the slab and to each other. A star marks what is adsorbed. Energies are electronic, with no zero-point energy unless they say so. PET-MAD ran with D3 dispersion. The slab is Al48Ti36, with its lowest 48 atoms held, in a cell of 1.37 nm² by 27.5 Å, with a dipole correction. Its k-mesh is 2×2 shifted for structures and 3×3 for energies, which are extrapolated from a Gaussian smearing of 0.2 eV. Each energy had a search for lower electronic states. rev-vdW-DF2's also tested for a magnet, and the other methods have spin only where it found one. In a bond or a structure the slab's atoms are marked (s) and the layer's (l), and z is from the slab's highest atom under the layer alone. Atoms count as bonded within 1.22 times the sum of their covalent radii plus 0.1 Å, and hollows of different stacking aren't told apart. Wavenumbers are with the slab held still, so by the reduced mass the stretch of a bond to one of its atoms is too low, by up to about half where that atom is much the lighter. The layer is held still too, so the stretch of a heavy atom's bond to one of its light atoms can be several times too low. The layer serves as the surface. Its atoms stay near their places in the lowest arrangement found in which all touch the slab, and none of the slab's moves by over about 1.8 Å. Each energy is taken against that layer alone. Whatever the equation names is added to the whole layer. Whether such a layer would form, or last at a process's temperature, isn't tested here. Each reactant and product is at its lowest found, in a cell of its own with the whole layer.", "the_layer_alone_in_rev-vdW-DF2": {"copies_by_their_bonds": {"Al to 4 Al and 1 Ti": 12, "Al to 1 Al": 12}, "contacts_of_bonding_length_between_copies": {"Al–Al": 72}}, "search": "The learned potential PET-MAD began 18 scans and 40 guesses with the bonds half made, and refined the lowest. DFT tried 2 of its lowest paths, and a lower one may exist. Moves between sites are taken to be faster than the step.", "known_errors": ["Against 15 barriers of small molecules on Ru, Rh, Ir and NiAl, derived from measurements (three are those of functionals that match molecular beams, one of them RPBE), the mean absolute error was 0.41 eV (46% of the mean size) in rev-vdW-DF2, 0.50 (55%) in r²SCAN+rVV10, 0.35 (39%) in optB88-vdW and 0.16 (18%) in RPBE. On average rev-vdW-DF2 put the 7 from the gas 0.56 eV (77%) too low, the 5 splittings on the surface 0.29 eV (31%) too low and the 3 recombinations 0.28 eV (22%) too high. In rev-vdW-DF2, 29 differences between them of over 0.2 eV (0.87 on average) were 58% off, and 86% had the right sign. So rev-vdW-DF2 missed our pass mark (0.2 eV and 25%, with differences under 50% off and 85% right in sign). RPBE met it. Trends between faces are barely tested. No measured case had a halogen, a precursor or a large ligand, or was on Mo or a silicide.", "In all 26 whole reactions that were checked against tabulated enthalpies (of metal halides, carbonyls and RuO₄), all four methods put the way from the gaseous precursor to the film too far uphill, by a mean 1.6 to 1.9 eV a molecule (47% to 57% of the mean size). Their spread doesn't show this error, and how it's shared among the steps is unknown.", "That check is of clean faces. Among spectators only two values were checked, water's binding among O on Ru and CO's barrier to burning among O on Rh (with 0.44 of a layer, against the measured 0.5), and the mean absolute error was 0.18 eV (20% of the mean size) in rev-vdW-DF2, 0.33 (37%) in r²SCAN+rVV10, 0.18 (21%) in optB88-vdW and 0.27 (30%) in RPBE. These are too few for a pass.", "A lower arrangement may exist. A fragment that is no step's reactant has seldom had such a start.", "Of 161 random states and tops on covered faces, a search twice as long from another seed found one lower by over 0.1 eV for 29 (18%), by 1.12 eV at most, and only a higher one for 25. It found one for 1 of the 2 that had none.", "In 14 random cases with no spin in the narrower cells, VASP's r²SCAN+rVV10 gave the saddles' heights over their two ends within 0.008 eV of this program's on average (1.0% of their mean size), and 0.04 eV at worst."], "outcome": "The top is a saddle that was converged on DFT's forces, with a negative curvature along its mode. DFT relaxations from its two sides gave the structures before and after it. Those could stop at 0.05 eV/Å, so either may be a shelf and no true minimum.", "top_above_the_reactants_eV": {"covered": {"rev-vdW-DF2": 0.22, "r²SCAN+rVV10": 0.23, "optB88-vdW": 0.27, "RPBE": 0.23, "range": "0.05 eV, 21% of their mean size (0.05 eV without RPBE)"}, "clean": {"rev-vdW-DF2": 0.22, "r²SCAN+rVV10": 0.28, "optB88-vdW": 0.23, "RPBE": 0.25}}, "top_above_the_free_molecule_eV": {"covered": {"rev-vdW-DF2": -1.28, "r²SCAN+rVV10": -1.29, "optB88-vdW": -1.31, "RPBE": -0.5, "range": "0.81 eV, 74% of their mean size (0.03 eV without RPBE)", "signs": "agree"}, "clean": {"rev-vdW-DF2": -1.78, "r²SCAN+rVV10": -1.85, "optB88-vdW": -1.76, "RPBE": -0.97}}, "rise_of_the_top_from_the_clean_face_eV": {"rev-vdW-DF2": 0.51, "r²SCAN+rVV10": 0.56, "optB88-vdW": 0.46, "RPBE": 0.47, "range": "0.10 eV, 20% of their mean size (0.10 eV without RPBE)", "signs": "agree"}, "rates": {"about": "By transition-state theory, at kT/h over the highest in free energy of the top and the two sides, with no tunnelling, diffusion or count of equivalent paths. Where two fragments meet, a constant is per site, and is to be multiplied by both coverages. The adsorbate's atoms vibrate harmonically on a rigid slab, with imaginary modes and those under 50 cm⁻¹ raised to that, which understates the entropy of what is loosely bound. They leave out the layer's own vibrations and the entropy of its arrangements. The products apart have no energy here, so no rise to them is counted.", "°C": [200, 300, 400], "forward": {"rev-vdW-DF2_zero_point_change_to_the_top_eV": -0.02, "rev-vdW-DF2_prefactor_over_the_top_at_300_°C_per_s": "4.2e+12", "log10_rate_constant_per_s": {"rev-vdW-DF2": [10.4, 10.8, 11.1], "r²SCAN+rVV10": [10.3, 10.8, 11.1], "optB88-vdW": [9.9, 10.4, 10.8], "RPBE": [10.3, 10.7, 11.0], "range": [0.5, 0.4, 0.3], "range_without_RPBE": [0.5, 0.4, 0.3]}}, "from_the_gas": {"about": "Of an ideal gas that is trapped at every collision, and then either leaves or takes this step, on 15 sites a nm².", "collisions_per_site_and_s_at_10_Pa": [7000.0, 6400.0, 5900.0], "log10_chance_per_collision": {"rev-vdW-DF2": [0.0, 0.0, 0.0], "r²SCAN+rVV10": [0.0, 0.0, 0.0], "optB88-vdW": [0.0, 0.0, 0.0], "RPBE": [0.0, -0.1, -0.3], "range": [0.0, 0.1, 0.3], "range_without_RPBE": [0.0, 0.0, 0.0]}}}, "in_rev-vdW-DF2": {"apart": {"AlCl3*": "Al to 1 Al; Cl to 1 Al (×2)"}, "along_the_path": {"before": {"eV_against_the_top_on_the_structures_mesh": -0.03, "parting_Al1–Cl2_Å": 2.48, "bonded": "Al to 2 Al; Cl to 1 Al (×2)"}, "top": {"eV_against_the_top_on_the_structures_mesh": 0.0, "parting_Al1–Cl2_Å": 3.02, "bonded": "Al to 2 Al; Cl to 1 Al (×2)"}, "after": {"eV_against_the_top_on_the_structures_mesh": -0.02, "parting_Al1–Cl2_Å": 3.6, "bonded": "Al to 2 Al; Cl to 1 Al (×2)"}}, "at_the_top": {"bonds_to_the_slab_Å": {"Al1–Al(l)": [2.72, 2.73], "Cl2–Al(l)": [2.2], "Cl4–Al(l)": [2.32]}, "own_bonds_Å": {"Al1–Cl3": 2.13, "Al1–Cl4": 2.4}, "bader_charge_e": -1.22, "bader_charges_e": {"Al1": 1.27, "Cl2": -0.82, "Cl3": -0.8, "Cl4": -0.86}, "work_function_eV": {"the_layer_alone": 4.44, "with_it": 5.1}, "wavenumbers_cm-1": "32i 50 57 62 73 104 127 144 190 268 285 484", "structure_Å": "Al1 0.00 0.00 4.67; Cl2 -2.22 -1.99 5.13; Cl3 -0.13 0.87 6.61; Cl4 1.25 -2.00 5.12; Al(l) 1.87 0.82 2.88; Al(l) -1.92 0.78 2.89; Al(l) -2.11 -2.28 2.94; Al(l) 1.88 -2.23 2.91"}}, "run_times": ["a search for a fragment's layers with the learned potential PET-MAD (114 atoms): 3,559 s on 16 vCPUs (AMD EPYC).", "anneals by molecular dynamics, and relaxations with a learned potential, and not DFT (108 atoms): 106 s on one shared H100.", "relaxations with a learned potential, and not DFT (108 atoms): 1 s on one shared H100.", "rev-vdW-DF2 relaxation of a slab in our DFT code (108 atoms): 40 s on 16 vCPUs (AMD EPYC).", "rev-vdW-DF2 single point on a slab in our DFT code, with a search for lower electronic states, 4 runs (108 to 112 atoms): 56 to 735 s each on 16 vCPUs (Intel Xeon).", "a search for a fragment's poses with the learned potential PET-MAD (112 atoms): 856 s on 16 vCPUs (AMD EPYC).", "a search for a step's saddles with the learned potential PET-MAD (112 atoms): 885 s on 16 vCPUs (Intel Xeon).", "rev-vdW-DF2 search for a saddle and its ends in our DFT code, with the learned potential PET-MAD choosing the steps (112 atoms): 396 s on 16 vCPUs (AMD EPYC).", "r²SCAN+rVV10 single point on a slab in our DFT code, with a search for lower electronic states, 2 runs (108 to 112 atoms): 217 to 459 s each on 16 vCPUs (AMD EPYC, Intel Xeon).", "optB88-vdW single point on a slab in our DFT code, with a search for lower electronic states, 2 runs (108 to 112 atoms): 52 to 158 s each on 16 vCPUs (AMD EPYC, Intel Xeon).", "RPBE single point on a slab in our DFT code, with a search for lower electronic states, 2 runs (108 to 112 atoms): 77 to 87 s each on 16 vCPUs (Intel Xeon).", "rev-vdW-DF2 force constants of an adsorbate by finite differences in our DFT code (112 atoms): 459 s on 16 vCPUs (Intel Xeon)."]}